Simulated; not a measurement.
{"formula": "Ca4GeP4", "space_group": "P4_2/nmc", "property": "point defect", "of": {"defect": "La on Ca's site"}, "method": {"name": "r²SCAN supercell at one k-point, searched from several starting structures in PBEsol, corrected for its size, and set against HSE06's band edges", "program": "VASP 6.6.1, with our DFT code for the band edges and the permittivity, and pydefect 0.10.1 for the correction"}, "notes": ["Only the nearest neighbours are listed, so longer bonds may be left out."], "caution": "Some of these results are doubtful; see the notes after them.", "structure": {"origin_choice": 2, "cell": {"a": 8.295, "c": 6.191}, "sites": [["Ca", "8g", 0.25, 0.0184, 0.5696], ["Ge", "2a", 0.75, 0.25, 0.75], ["P", "8g", 0.25, 0.517, 0.0369]], "relaxed_in": "r²SCAN", "starting_structure": "a calculated one from the Alexandria database"}, "values": {"host_band_gap_eV": 0.81, "stable_charges": [1, 0], "further_charges_may_be_stable": true, "transition_levels": [{"charges": "+1/0", "above_valence_band_eV": 0.78, "below_conduction_band_eV": 0.03, "kind": "shallow donor"}], "formation_energy_with_fermi_level_at_valence_band_top_eV": {"+1": -0.23, "0": 0.55}, "formation_energy_with_fermi_level_in_mid_gap_eV": 0.18, "growth_for_these_energies": {"favours_the_defect": "most", "chemical_potentials_from_elements_at_0_K_eV": {"La": -2.78, "Ca": -1.7}, "in_equilibrium_with": ["the phases into which the crystal would decompose, in its place", "solid CaP from the Materials Project", "solid LaP from the Materials Project"]}}, "ground_state": {"method": "r²SCAN", "program": "our DFT code", "energy_above_hull_meV_per_atom": 26, "magnetic_order": "none"}, "notes_on_the_results": {"notes": ["Charges from +1 to −1 were calculated, in a supercell of 54 atoms whose images lie 10.4 Å apart. There, at one mean-value k-point, away from Γ, VASP relaxed ten defect structures with PBEsol, and then, with r²SCAN, the best at each charge that the defect held. A relaxation stops, often at its first step in the second functional, once it is predicted to gain under 4 meV more in the first or 8 meV in the second, and that gain is counted. One that runs out of steps may have up to 50 meV left. The size correction (after Kumagai and Oba) uses a static permittivity of 15.6 to 17.4 by axis, from our DFT code's perturbation theory with r²SCAN. That functional gives this crystal a direct gap of only 0.42 eV, so the permittivity is a rough one, from a coarse k-mesh that avoids the points of high symmetry.", "Aligned by the mean electrostatic potential, HSE06's valence-band top lies 0.26 eV below r²SCAN's, and its conduction-band bottom 0.12 eV above r²SCAN's, whose gap is 0.43 eV with the supercell's settings. Unless it is said below, a deep level stays put while those edges move, so its depth changes by that edge's shift.", "The level (+1/0) is shallow: no deeper state of its electron was found by a search that began in PBEsol, and a hydrogen-like model with a calculated band mass of 0.52 free-electron masses binds it by roughly 0.027 eV.", "At a charge of +1, it has 6 P at 2.92 to 3.23 Å and 1 Ge at 3.04 Å, where Ca had 6 P at 2.91 to 3.31 Å and 1 Ge at 2.98 Å.", "These energies put the crystal 21 meV per atom above its competing phases of other formulas, which is within the functional's error, so it is taken as level with them, which narrows the chemical potentials' range or fixes them.", "Where La has a partly filled d or f shell, its levels are less sure, since r²SCAN misplaces such a shell. At a charge of −1 the extra electrons spread widely from each of the search's usual starting structures that settled in PBEsol, whose conduction band lies too low. So four distorted starting structures were relaxed again at a k-point where that band lies 0.66 eV higher. None gave a settled structure with those electrons localised in the gap. A DX centre isn't ruled out.", "With the Fermi level less than 0.23 eV above the valence-band top its energy is below zero, so it would form until it had pushed the Fermi level back.", "The remaining notes are on the crystal's structure and ground state.", "The crystal lies 26 meV per atom above another structure of this formula, one built by analogy with a form of Ca₄SiP₄, in space group P-43n.", "In r²SCAN, a gap as narrow as this crystal's is often half the real one, or less."], "on_the_method": {"known_error": "Twenty donors' levels were 0.15 eV from measured ones on average, but the seven deeper than 0.1 eV were 0.4 off and the worst 1.4; formation energies were 0.5 eV off for Schottky and Frenkel pairs, nearly all in halides, and a like calculation of neutral oxygen vacancies was 0.8 eV off."}}, "run_times": {"this_property": ["Our DFT code, r²SCAN single point (18 atoms, 24 k-points): 12 s on 4 vCPUs (AMD EPYC).", "Our DFT code, HSE06 single point with band energies (18 atoms, 54 k-points, bands at 2 k-points): 2.9 min on 16 vCPUs (AMD EPYC).", "Our DFT code, r²SCAN single point with band energies (18 atoms, 54 k-points, bands at 4 k-points): 13 s on 4 vCPUs (AMD EPYC).", "Our DFT code, r²SCAN DFPT permittivity and Born charges with their ground state (18 atoms, 36 k-points): 2.4 min on 16 vCPUs (AMD EPYC).", "Our DFT code, r²SCAN DFPT Γ-point phonons with their ground state (18 atoms, 36 k-points): 11 min on 16 vCPUs (AMD EPYC).", "pydefect, finite-size charge corrections, 9 runs: 2 s each on 4 vCPUs (AMD EPYC), summing to 18 s.", "Its runs, timed or not, include those on the perfect crystal, and any on an element, but not those behind its hull of competing phases."]}}